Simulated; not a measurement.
{"reaction": "SeMeCl → SeCl + Me", "what": "Loss of Me from chloro(methyl)selenium as a radical, in the gas", "ligands": {"Me": "methyl"}, "about": "Each species is calculated as one uncharged molecule in vacuum, in its lowest form found, whatever its form in a real solid, liquid or vapour. Molecules are chosen to fill series, and some have never been made.", "series": ["Loss of Me from MMeCl as a radical, in the gas", "Loss of X from SeClX as a radical, in the gas", "Loss of Me from SeMeZ as a radical, in the gas"], "method": {"program": "The DFT code, in Gaussian basis sets, with all electrons and scalar relativity (X2C).", "structures": "Shapes, conformers and spins were searched with the learned potential OrbMol-v2. The lowest few of each spin were then relaxed in PBE0-D3(BJ), which also gave the harmonic vibrations. That used x2c-TZVPPall on C and H, and the energies' basis on other atoms.", "energies": "Single points on those structures, each with a search for lower electronic states, in x2c-TZVPPall (quadruple zeta from K on) with added diffuse functions, and with no counterpoise correction. Open shells are unrestricted, and so is a singlet where that lowers it. Each species has the spin that is lowest in ωB97M-V, which is the main method. ωB97M(2) is a double hybrid.", "CCSD(T)": "On restricted Hartree–Fock orbitals, in x2c-TZVPPall, plus MP2's change on going to x2c-QZVPPall with added diffuse functions. Hf to Hg instead have cc-pwCVTZ-PP and cc-pwCVQZ-PP, with core potentials. The valence is correlated, with any shells just under it, and the rest is frozen. It isn't extrapolated to a complete basis.", "thermal_terms": "An ideal gas at 1 bar, of rigid rotors with PBE0-D3(BJ)'s unscaled harmonic vibrations. The entropy of modes under about 100 cm⁻¹ is damped by Grimme's formula. Only one conformer counts, so entropies and free energies of floppy molecules are rough. All the methods share these terms, and the spin–orbit shift.", "charges_and_bond_orders": "Intrinsic charges and spin populations come from the DFT code's own form of intrinsic atomic orbitals, and bond orders are Wiberg–Mayer indices in similar orbitals.", "spin_orbit_coupling": "Only degenerate radicals' first-order lowering is counted, from their PBE0 orbitals, or for a free atom from the DFT code's built-in PBE atom."}, "check_against_measurements": "On 36 measured main-group bond enthalpies (nearly all to H, halogens or alkyls, and none of them to Ga or In), ωB97M-V is off by a mean of 10 kJ/mol (3.1%), and passes the marks that were set beforehand. Its changes between like molecules are 18% off, and 40 of the 40 clear ones have the right sign. The other methods' mean errors are PBE0-D3(BJ) 4.7% on 39, r²SCAN-D4 5.4% on 39, ωB97M(2) 3.3%, CCSD(T) 3.3% on 38. Cases that the two ωB97M functionals were probably fitted to don't count for those.", "check_of_the_search": "Of 139 random reactions that were searched again, with 2.5 times the effort and other random starts, 0 of 263 species and 2 of 32 saddles came out over 4 kJ/mol lower. The largest fall in a barrier was 41 kJ/mol (13%). The reaction enthalpies moved by a mean of 0.1 kJ/mol (0.04%). That leaves out 1 whose repeat hadn't ended.", "products_less_reactants": {"enthalpy_at_298_K_kJ_per_mol": {"ωB97M-V": 256.5, "PBE0-D3(BJ)": 255.8, "r²SCAN-D4": 239.7, "ωB97M(2)": 264.1, "CCSD(T)": 257.6}, "agreement": "The 5 values agree on its sign. They span 24 kJ/mol, or 10% of ωB97M-V's.", "its_parts_kJ_per_mol": {"ωB97M-V electronic energy": 281.5, "spin–orbit shift": -10.5, "PBE0-D3(BJ) zero-point energy": -19.8, "heating to 298 K": 5.3}, "PBE0-D3(BJ)_entropy_at_298_K_J_per_mol_K": 137, "ωB97M-V_Gibbs_energy_at_1_bar_kJ_per_mol": {"298 K": 216, "500 K": 187, "700 K": 159}, "D3(BJ)_dispersion's_part_of_PBE0's_value_kJ_per_mol": 6.0}, "the_broken_bond_in_PBE0-D3(BJ)": {"ligand": "Me", "distances_Å": {"Se–C": 1.932}, "bond_order": 1.02, "relaxed_force_constant_N_per_m": 261, "ligand's_intrinsic_charge_e": -0.04, "ligand's_Bader_charge_e": -0.04, "electronic_energy_to_part_the_unrelaxed_fragments_kJ_per_mol": 308, "their_relaxation_afterwards_kJ_per_mol": {"the rest": -2, "the ligand": -25}}, "ceilings_on_the_rate": {"method": "A rough ceiling, as no path was searched: the equilibrium constant, times the rate at which the two products would rejoin if every collision of hard spheres 5 Å across did so, and at most kT/h. A barrier to rejoining, a change of spin or the need to line up makes the real rate lower, perhaps by powers of ten. It's the forward rate alone, in the high-pressure limit, so a small molecule at a reactor's pressure can be far slower, and a surface far faster. The rates aren't checked against measurements, and an error of 10 kJ/mol changes one 8-fold at 300 °C. The methods share their entropies, whose error can be tenfold too, and isn't in the spread.", "200 °C": {"log10_of_the_rate_per_s": {"ωB97M-V": -11.1, "PBE0-D3(BJ)": -11.0, "r²SCAN-D4": -9.2, "ωB97M(2)": -11.9, "CCSD(T)": -11.2}, "spread_across_methods_in_powers_of_ten": 2.7, "in_ωB97M-V": {"set_by": "the products' parting", "ΔH_kJ_per_mol": 258, "log10_of_the_prefactor_of_exp(−ΔH/RT)_per_s": 17.4}}, "300 °C": {"log10_of_the_rate_per_s": {"ωB97M-V": -6.1, "PBE0-D3(BJ)": -6.1, "r²SCAN-D4": -4.6, "ωB97M(2)": -6.8, "CCSD(T)": -6.2}, "spread_across_methods_in_powers_of_ten": 2.2, "in_ωB97M-V": {"set_by": "the products' parting", "ΔH_kJ_per_mol": 258, "log10_of_the_prefactor_of_exp(−ΔH/RT)_per_s": 17.4}}, "400 °C": {"log10_of_the_rate_per_s": {"ωB97M-V": -2.7, "PBE0-D3(BJ)": -2.6, "r²SCAN-D4": -1.4, "ωB97M(2)": -3.3, "CCSD(T)": -2.8}, "spread_across_methods_in_powers_of_ten": 1.9, "in_ωB97M-V": {"set_by": "the products' parting", "ΔH_kJ_per_mol": 258, "log10_of_the_prefactor_of_exp(−ΔH/RT)_per_s": 17.3}}}, "species": [{"species": "SeMeCl", "name": "chloro(methyl)selenium", "formula": "CH3ClSe", "spin": "singlet", "starts_relaxed": {"by the learned potential": 24, "by DFT, until clearly higher": 3}, "in_PBE0-D3(BJ)": {"bonds_to_the_centre": [{"ligand": "Me", "count": 1, "distances_Å": {"Se–C": 1.932}, "bond_order": 1.02, "relaxed_force_constant_N_per_m": 261, "ligand's_intrinsic_charge_e": -0.04}, {"ligand": "Cl", "count": 1, "distances_Å": {"Se–Cl": 2.163}, "bond_order": 0.93, "relaxed_force_constant_N_per_m": 258, "ligand's_intrinsic_charge_e": -0.23}], "angles_degrees": {"C–Se–Cl": [98]}, "centre's_charge_e": {"intrinsic": 0.28, "Bader": 0.41}, "dipole_moment_D": 2.27, "highest_filled_level_eV": -6.54, "orbital_gap_eV": 4.58, "zero_point_energy_kJ_per_mol": 100.7, "entropy_at_298_K_J_per_mol_K": 302, "strongest_harmonic_infrared_bands_[cm⁻¹,km/mol]": [[422, 20], [905, 6], [1436, 7], [1467, 11], [3063, 5]], "atoms_Å": "Se 0.000 0.000 0.000; C -0.170 0.630 -1.818; H -1.164 1.079 -1.872; H -0.103 -0.205 -2.511; H 0.587 1.381 -2.027; Cl 1.996 -0.818 -0.163"}}, {"species": "SeCl", "name": "selenium monochloride", "formula": "ClSe", "spin": "doublet", "⟨S²⟩_in_ωB97M-V": 0.753, "starts_relaxed": {"by the learned potential": 8, "by DFT, until clearly higher": 1}, "in_PBE0-D3(BJ)": {"bonds_to_the_centre": [{"ligand": "Cl", "count": 1, "distances_Å": {"Se–Cl": 2.117}, "bond_order": 1.16, "relaxed_force_constant_N_per_m": 298, "ligand's_intrinsic_charge_e": -0.13}], "centre's_charge_e": {"intrinsic": 0.13, "Bader": 0.3}, "centre's_intrinsic_spin_population": 0.89, "dipole_moment_D": 0.67, "highest_filled_level_eV": -6.81, "orbital_gap_eV": 2.36, "zero_point_energy_kJ_per_mol": 2.7, "entropy_at_298_K_J_per_mol_K": 245, "strongest_harmonic_infrared_bands_[cm⁻¹,km/mol]": [[455, 21]], "atoms_Å": "Se 0.000 0.000 0.000; Cl -0.009 -1.930 0.871"}}, {"species": "Me", "name": "methyl radical", "formula": "CH3", "smiles": "[CH3]", "spin": "doublet", "⟨S²⟩_in_ωB97M-V": 0.753}], "run_times": ["search over shapes, conformers and spins, with the learned potential OrbMol-v2, 3 runs (2 to 6 atoms): 10 to 14 s each on 4 vCPUs (AMD EPYC, Intel Xeon).", "PBE0-D3(BJ) relaxations and vibrations, in the DFT code, 3 runs (2 to 6 atoms): 14 to 123 s each on 4 vCPUs (AMD EPYC, Intel Xeon).", "single points in four functionals, with PBE0's charges and bond orders, in the DFT code, 3 runs (2 to 6 atoms): 15 to 75 s each on 4 vCPUs (AMD EPYC).", "CCSD(T) in a triple-zeta basis, and MP2 in a quadruple-zeta one, in the DFT code (6 atoms): 18 s on 8 vCPUs (AMD EPYC).", "CCSD(T) in a triple-zeta basis, and MP2 in a quadruple-zeta one, in the DFT code, 2 runs (2 to 4 atoms): 4 to 16 s each on 4 vCPUs (AMD EPYC).", "PBE0-D3(BJ) single points of the two unrelaxed fragments, in the DFT code (2 atoms): 9 s on 4 vCPUs (AMD EPYC)."]}